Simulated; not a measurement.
{"formula": "Hf2MoRu", "space_group": "P4/mmm", "property": "electric field gradients and quadrupole couplings", "method": {"name": "r²SCAN", "program": "dft", "known_error": "In our tests on 74 crystals, 83 quadrupole couplings of various elements lay typically 10% from the measured ones, and within 25% four times in five, though small ones can be far off."}, "notes": ["Spin–orbit coupling is left out, which can move the gradients at and beside Hf. In our tests it moved some heavy elements' by next to nothing, and Bi's in Bi₂Se₃ by over half."], "caution": "Some of these results are doubtful; see the notes after them.", "structure": {"cell": {"a": 3.249, "c": 6.626}, "sites": [["Hf", "2g", 0, 0, 0.2557], ["Mo", "1c", 0.5, 0.5, 0], ["Ru", "1d", 0.5, 0.5, 0.5]], "relaxed_in": "r²SCAN", "starting_structure": "a calculated one from the Alexandria database"}, "values": {"sites": null}, "ground_state": {"method": "r²SCAN", "program": "dft", "energy_above_hull_meV_per_atom": 86, "magnetic_order": "none"}, "notes_on_the_results": {"notes": ["The gradients are for atoms at rest. Vzz is the tensor's principal value of largest size, in 10²¹ V/m², and η its asymmetry. C_Q is the size of eQVzz/h, for ¹⁷⁷Hf, which has spin 7/2 and Q = +3370 mb (Stone, IAEA, INDC(NDS)-0833, 2021). None is given as a value, since a gradient at Hf didn't settle.", "The gradient at Hf didn't settle, since its Vzz of about +0.04 changes by 0.19 on a coarser mesh of k-points.", "Vzz at other sites: Mo +4.47, Ru −3.52.", "At another element's site that isn't called unsure, a coarser mesh of k-points may change the gradient by up to a quarter, or by 0.04 × 10²¹ V/m² where it is small."]}, "run_times": {"this_property": ["r²SCAN single point with electric field gradients (4 atoms, 13,824 k-points): 41 s on 16 vCPUs (Intel Xeon).", "r²SCAN single point with electric field gradients (4 atoms, 5,776 k-points): 20 s on 4 vCPUs (AMD EPYC).", "Together these used 12 vCPU-minutes."]}}